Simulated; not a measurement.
{"formula": "TaVPd4", "space_group": "Pmmm", "property": "magnetic ground state among collinear orders", "method": {"name": "r²SCAN", "program": "dft", "known_error": "On metals of V to Ni other than oxides and halides in our tests, it told rightly whether a magnet has a net moment or is an antiferromagnet in 82 of 96, made strong magnets' net moments 14% too large on average, and gave moments to 13 of 22 that have no magnetic order. Its competing phases and elements may have used any of our builds. Put on one zero, their energies agreed within 0.13 meV per atom in nine of ten, but about one magnetic run in fifty ended in another state."}, "notes": ["The moments are spins alone, and a site's is that within a sphere whose radius is about 0.4 of its atom's shortest bond.", "A label such as Pd2 counts that element's sites, in the structure's order.", "The values with spin–orbit coupling rest on a further run, with no atom moved and the spins started along c. All the others leave it out.", "Plain r²SCAN's moments in the antiferromagnetic metals that we tested were about right where the measured ones are large, but 1 to 2 μB too high where those are about 2 μB or less. Plain r²SCAN also gives moments, small or large, to many metals that have no magnetic order."], "caution": "Some of these results are doubtful; see the notes after them.", "structure": {"cell": {"a": 2.813, "b": 3.843, "c": 8.344}, "sites": [["Ta", "1a", 0, 0, 0], ["V", "1h", 0.5, 0.5, 0.5], ["Pd", "2q", 0, 0, 0.3381], ["Pd", "2t", 0.5, 0.5, 0.168]], "relaxed_in": "r²SCAN", "starting_structure": "a calculated one from the Open Quantum Materials Database"}, "values": {"magnetic_order": "antiferromagnetic", "kind_of_order_is_decided_in_this_method": true, "net_moment_μB_per_formula_unit": 0.0, "site_moments_μB": {"V": [1.71, -1.71], "Pd2": [0.07, -0.07]}, "with_spin_orbit": {"sizes_of_spin_moments_μB": {"V": 1.71}}, "without_it_on_the_same_k_points": {"sizes_of_spin_moments_μB": {"V": 1.72}}, "list_of_orders": [{"order": "the ground state's order (spins opposed in all of the V–V pairs at 2.83 Å, all at 3.79 Å and none at 8.35 Å)", "energy_meV_per_magnetic_atom": -102}, {"order": "spins opposed in all of the V–V pairs at 2.83 Å, all at 3.79 Å and half at 8.35 Å", "energy_meV_per_magnetic_atom": -96}, {"order": "spins opposed in all of the V–V pairs at 2.83 Å, all at 3.79 Å and all at 8.35 Å", "energy_meV_per_magnetic_atom": -92}, {"order": "spins opposed in none of the V–V pairs at 2.83 Å, all at 3.79 Å and none at 8.35 Å", "energy_meV_per_magnetic_atom": -61}, {"order": "parallel spins (1.1 μB on V)", "energy_meV_per_magnetic_atom": 0}]}, "ground_state": {"method": "r²SCAN", "program": "dft", "energy_above_hull_meV_per_atom": 29}, "notes_on_the_results": {"notes": ["By their coarse meshes of k-points, the list's energies can be several meV off.", "Spins are opposed in all of the V–V pairs at 2.81 Å and in all at 3.84 Å. The spins form alternating (110) layers, 2.3 Å apart.", "This is the lowest state found from 13 collinear starts. The list's distances and energies, per V, are from rougher runs with fewer k-points, on the structure relaxed from parallel spins. With the two compared states relaxed and with the full k-points, this state lies 113 meV per V below parallel spins. The list leaves out further states, from −55 up."]}}